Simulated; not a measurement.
{"formula": "Cd4ZnS5", "space_group": "R3m", "property": "point defect", "of": {"defect": "In on Cd's site", "site": ["Cd", "3a", 0, 0, 0.4019]}, "method": {"name": "DD-RSH-CAM supercell at one k-point, with the atoms held where r²SCAN left them after a search in PBEsol, and corrected for its size", "program": "VASP 6.6.1, with our DFT code for the band gap and the permittivities, and pydefect 0.10.1 for the correction", "known_error": "Seventeen donors' levels were 0.19 eV from measured ones on average, but the six deeper than 0.1 eV were 0.4 off and the worst 1.7."}, "notes": ["Only the nearest neighbours are listed, so longer bonds may be left out.", "A shallow level's depth isn't the hybrid's own, since the model takes its mass and permittivity from the study in r²SCAN.", "The remaining notes are on the crystal's structure and ground state.", "The gap in r²SCAN is typically 20 to 30% too narrow, by our tests."], "values": {"host_band_gap_eV": 2.77, "stable_charges": [1, 0], "transition_levels": [{"charges": "+1/0", "above_valence_band_eV": 2.75, "below_conduction_band_eV": 0.03, "kind": "shallow donor"}]}, "structure": {"cell": {"a": 4.078, "c": 50.371}, "sites": [["Cd", "3a", 0, 0, 0], ["Cd", "3a", 0, 0, 0.1963], ["Cd", "3a", 0, 0, 0.4019], ["Cd", "3a", 0, 0, 0.5981], ["Zn", "3a", 0, 0, 0.7988], ["S", "3a", 0, 0, 0.0503], ["S", "3a", 0, 0, 0.2465], ["S", "3a", 0, 0, 0.4524], ["S", "3a", 0, 0, 0.6484], ["S", "3a", 0, 0, 0.8449]], "relaxed_in": "r²SCAN", "starting_structure": "a calculated one from the Alexandria database"}, "ground_state": {"method": "r²SCAN", "program": "our DFT code", "energy_above_hull_meV_per_atom": 24, "magnetic_order": "none"}, "notes_on_the_results": {"notes": ["Charges from +1 to −1 were calculated, in a supercell of 70 atoms whose images lie 10.8 Å apart. There, at one mean-value k-point, away from Γ, VASP relaxed 13 defect structures with PBEsol, and then, with r²SCAN, the best at each charge that the defect held. A relaxation stops, often at its first step in the second functional, once it is predicted to gain under 4 meV more in the first or 8 meV in the second, and that gain is counted. One that runs out of steps may have up to 50 meV left. The size correction (after Kumagai and Oba) uses a static permittivity of 8.9 to 9.4 by axis. Of three sites it is on the one that is lowest at a charge of +1, by 0.01 and 0.03 eV in PBEsol. Its other charges were started only there, and on another site its levels may differ. Of the four sites that Cd has, only three were calculated.", "VASP then ran DD-RSH-CAM on three of the defect's structures and on the perfect cell, with the atoms held. Those are the states that were stable in r²SCAN or might become so, and the hybrid hasn't tested any other charge. The valence-band top is the perfect cell's highest level, moved by r²SCAN's step from its k-point to the true top, and the gap of 2.8 eV is DD-RSH-CAM's by our DFT code. DD-RSH-CAM's share of exact exchange falls from 100% at short range to 18% at long range, which is the inverse of the crystal's electronic permittivity, and is half way between at 0.4 Å.", "As the Fermi level rises through the gap, the defect's charge goes from +1 to 0. (+1/0) is shallow: no deeper state of its electron was found, and a hydrogen-like model with a calculated band mass of 0.17 free-electron masses binds it by roughly 0.028 eV. No negative state was found to be stable in the gap.", "Counting from the valence-band top, the study from r²SCAN's energies, in HSE06's gap of 2.2 eV, has (+1/0) shallow, about 0.028 eV from the conduction-band bottom by a hydrogen-like model.", "At a charge of +1, it has 4 S at 2.48 Å, where Cd had 4 S at 2.53 Å."]}, "run_times": {"this_property": ["Our DFT code, r²SCAN DFPT permittivity and Born charges with their ground state (10 atoms, 100 k-points, further k-points of its own for the field's response): 34 s on 16 vCPUs (AMD EPYC).", "Our DFT code, RPA@r²SCAN dielectric matrix at one q-point with its ground state (10 atoms, 4 k-points, 1,009 empty bands, 150 eV screening cutoff): 35 s on 16 vCPUs (Intel Xeon).", "Our DFT code, DD-RSH-CAM single point (10 atoms, 49 k-points): 52 s on 16 vCPUs (AMD EPYC).", "Our DFT code, r²SCAN single point (10 atoms, 49 k-points): 5 s on 4 vCPUs (AMD EPYC 9R45).", "Our DFT code, HSE06 single point (10 atoms, 49 k-points): 45 s on 16 vCPUs (AMD EPYC).", "Our DFT code, r²SCAN single point with band energies (10 atoms, 100 k-points, bands at 4 k-points): 14 s on 4 vCPUs (Intel Xeon 6975P-C).", "Our DFT code, r²SCAN DFPT Γ-point phonons, permittivity and Born charges with their ground state (10 atoms, 100 k-points, further k-points of its own for the field's response): 55 s on 16 vCPUs (AMD EPYC).", "pydefect, finite-size charge corrections, 20 runs: 2 to 6 s each on 4 vCPUs, summing to 49 s.", "Its runs, timed or not, include those on the perfect crystal, and the semilocal search for the defect's structures."]}}